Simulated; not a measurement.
{"formula": "IBr", "space_group": "Cmcm", "property": "electric field gradients and quadrupole couplings", "method": {"name": "r²SCAN+rVV10", "program": "dft", "known_error": "In our tests on 74 crystals, 83 quadrupole couplings of various elements lay typically 10% from the measured ones, and within 25% four times in five, though small ones can be far off."}, "notes": ["The gradients are for atoms at rest. Vzz is the tensor's principal value of largest size. A coupling is the size of eQVzz/h, for the isotope's tabulated quadrupole moment Q (Stone, IAEA, INDC(NDS)-0833, 2021).", "Spin–orbit coupling is left out, which can move the gradients at and beside I. In our tests it moved some heavy elements' by next to nothing, and Bi's in Bi₂Se₃ by over half.", "The remaining notes are on the crystal's structure and ground state.", "The gap of a halide in r²SCAN+rVV10 is typically 25 to 35% too narrow, by our tests."], "structure": {"cell": {"a": 6.885, "b": 4.889, "c": 8.668}, "sites": [["I", "4a", 0, 0, 0], ["Br", "4c", 0, 0.3367, 0.25]], "relaxed_in": "r²SCAN+rVV10", "starting_structure": "a calculated one from the Alexandria database"}, "values": {"sites": {"I": {"Vzz_1e21_V_per_m2": 168, "asymmetry": 0.09, "isotope": "127I", "quadrupole_coupling_size_MHz": 2793, "highest_NQR_line_MHz": 837}, "Br": {"Vzz_1e21_V_per_m2": -48.2, "asymmetry": 0.5, "Vzz_axis": "along a", "isotope": "79Br", "quadrupole_coupling_size_MHz": 359, "highest_NQR_line_MHz": 187}}}, "ground_state": {"method": "r²SCAN+rVV10", "program": "dft", "energy_above_hull_meV_per_atom": 0, "magnetic_order": "none"}, "notes_on_the_results": {"notes": ["By Löwdin's projections, Br's p orbital along the axis of Vzz holds 1.99 electrons, and the two across it 1.57 each on average. These counts move charge from anions to cations, so they compare only between sites with like neighbours, and to about 0.03 electron. In our tests such counts followed large changes of a gradient, but not always those of about 10%."]}, "run_times": {"this_property": ["r²SCAN+rVV10 single point with electric field gradients (4 atoms, 288 k-points): 14 s on 4 vCPUs (Intel Xeon).", "r²SCAN+rVV10 single point (4 atoms, 288 k-points): 15 s on 4 vCPUs (Intel Xeon).", "Together these used 1.9 vCPU-minutes."]}}